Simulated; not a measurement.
{"formula": "La5Co5Ga", "space_group": "Cmcm", "property": "magnetic ground state among collinear orders", "method": {"name": "r²SCAN", "program": "dft", "known_error": "On metals of V to Ni other than oxides and halides in our tests, it told rightly whether a magnet has a net moment or is an antiferromagnet in 82 of 96, made strong magnets' net moments 14% too large on average, and gave moments to 13 of 22 that have no magnetic order. Its competing phases and elements may have used any of our builds. Put on one zero, their energies agreed within 0.13 meV per atom in nine of ten, but about one magnetic run in fifty ended in another state."}, "notes": ["The moments are spins alone, and a site's is that within a sphere whose radius is about 0.4 of its atom's shortest bond.", "A label such as La1 counts that element's sites, in the structure's order.", "r²SCAN puts the magnetic metals Cr, Fe and Co too low in energy beside many of their compounds, so one that has been made can seem unstable, most of all where that element is among its competing phases.", "Plain r²SCAN's moments in the antiferromagnetic metals that we tested were about right where the measured ones are large, but 1 to 2 μB too high where those are about 2 μB or less. Plain r²SCAN also gives moments, small or large, to many metals that have no magnetic order."], "caution": "Some of these results are doubtful; see the notes after them.", "structure": {"cell": {"a": 4.405, "b": 9.677, "c": 22.59}, "sites": [["La", "4c", 0, 0.2994, 0.25], ["La", "8f", 0, -0.0204, 0.1583], ["La", "8f", 0, 0.2773, 0.0692], ["Co", "4c", 0, 0.6315, 0.25], ["Co", "8f", 0, 0.3548, 0.645], ["Co", "8f", 0, 0.437, 0.5462], ["Ga", "4a", 0, 0, 0]], "relaxed_in": "r²SCAN", "starting_structure": "a guess, made by putting other elements into another crystal's structure, and relaxing or resizing it with learned potentials"}, "values": {"magnetic_order": "antiferromagnetic", "kind_of_order_is_decided_in_this_method": true, "net_moment_μB_per_formula_unit": 0.0, "site_moments_μB": {"La1": [0.03, -0.03], "La2": [0.04, -0.04], "La3": [0.07, -0.07], "Co1": [1.48, -1.48], "Co2": [1.39, -1.39], "Co3": [1.38, -1.38]}, "list_of_orders": [{"order": "the ground state's order (spins opposed in none of the Co3–Co3 pairs at 2.43 Å, all of the Co1–Co1 pairs at 4.38 Å and half of the Co3–Co3 pairs at 4.76 Å)", "energy_meV_per_magnetic_atom": -36}, {"order": "spins opposed in none of the Co3–Co3 pairs at 2.43 Å, none of the Co1–Co1 pairs at 4.38 Å and all of the Co3–Co3 pairs at 4.76 Å", "energy_meV_per_magnetic_atom": -20}, {"order": "spins opposed in all of the Co3–Co3 pairs at 2.43 Å, all of the Co1–Co1 pairs at 4.38 Å and half of the Co3–Co3 pairs at 4.76 Å", "energy_meV_per_magnetic_atom": -3.1}, {"order": "parallel spins", "energy_meV_per_magnetic_atom": 0}]}, "ground_state": {"method": "r²SCAN", "program": "dft", "energy_above_hull_meV_per_atom": 82}, "notes_on_the_results": {"notes": ["By their coarse meshes of k-points, the list's energies can be several meV off.", "Spins are parallel out to 2.42 Å, and opposed in all of the Co1–Co1 pairs at 4.41 Å and in all of the Co2–Co2 pairs at 4.41 Å.", "This is the lowest state found from 73 collinear starts. The list's distances and energies, per Co, are from rougher runs with fewer k-points, on the structure relaxed from parallel spins. With the two compared states relaxed and with the full k-points, this state lies 38 meV per Co below parallel spins. The list leaves out further states, from +14.3 up.", "In its magnetic order, a distortion shifts atoms by up to 0.03 Å, which is averaged out in the structure that is given."]}}